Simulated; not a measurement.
{"material": "amorphous SiO₂/largely crystalline HfO₂ with an oxide layer of 75% Ag and 25% Mo", "family": "dipole layers between amorphous silica and largely crystalline hafnia", "design": {"dopant": "Mo", "codopant": "Ag", "share": 75}, "added_cations_1e14_per_cm2": {"Ag": 5.44, "Mo": 1.81}, "method": "Learned potentials made this structure. NEP89 quenched the two films, and PET-MAD relaxed them, and then, with every mass set to 25 u, melted the middle of the stack at 5000 K, held it at 3200 K for 4.5 ps, cooled it to 1400 K in 9 ps and then to 100 K, and relaxed it. r²SCAN at 500 eV (PAW, Γ point, dipole correction) then relaxed it for up to 12 steps, towards 0.12 eV/Å. Atoms tagged 0 stayed where the potentials put them, and those tagged 2 moved as one body. The undoped stacks' and crystalline oxides' values were calculated beforehand in the DFT code, with the same PAW files. A threshold shift is the vacuum step of a blank, which is the same stack with a layer of HfO₂, less this stack's.", "check_against_measurements": "This method missed its check: for six elements, differences between mean shifts were 0.32 V off, where 0.25 was allowed and predicting no change gives 0.44. That supports a large change's direction, and not its size. The other quantities are unchecked. No measured shift was compared for Ag. No measured shift was compared for Mo.", "limits": "There is no silicon channel, gate metal or fixed charge, and the layer was put at the interface by hand. The potentials have no explicit long-range electrostatics. PET-MAD's energies favour large dipoles more than r²SCAN's do, so it probably exaggerates differences between layers. The slab's free faces can set its gap. The melt's height is fixed by an assumed volume for each oxide, which the added thickness mostly repeats.", "note": "This is one small glass. Its step scatters from glass to glass by 0.6 to 1.2 V, depending on the layer, so only the mean of many is a prediction. A state's shares are as the DFT code divides it among the atoms, and another division would give other shares.", "zero_of_the_shifts": "The blank only adds HfO₂ to HfO₂, which should shift nothing, yet its vacuum step lies 0.26 ± 0.05 V from that of the stack with no layer, for an unknown cause. So the zero of these shifts is unsure by about that much, and those from the blank were mostly more negative than the measured ones.", "threshold_shift_of_all_cells_V": {"mean": -0.892, "standard_error": 0.084, "cells": 124, "mean_from_the_stack_with_no_layer": -0.617}, "r2SCAN": {"vacuum_step_hafnia_less_silica_eV": -0.169, "slab_gap_eV": 1.732, "highest_filled_state_shares": {"O": 0.49, "Si": 0.01, "Hf": 0.02, "Mo": 0.0, "Ag": 0.47}, "lowest_empty_state_shares": {"O": 0.36, "Si": 0.01, "Hf": 0.03, "Mo": 0.58, "Ag": 0.02}, "threshold_shift_V": -0.565, "largest_force_left_eV_per_angstrom": 0.317, "dopants": {"Ag": {"effective_coordination_number": 3.29, "oxygen_bond_angstrom": 2.342, "share_of_its_oxygens_on_Si": 0.32, "share_of_its_oxygens_on_Hf": 0.79}, "Mo": {"effective_coordination_number": 4.4, "oxygen_bond_angstrom": 1.826, "share_of_its_oxygens_on_Si": 0.4, "share_of_its_oxygens_on_Hf": 0.5}}, "Si_O_Si_bridges": 43, "oxygens_on_one_Si": 10, "O_O_bonds": 0}, "structure_from_the_learned_potentials": {"cell_angstrom": [10.5, 10.5, 29.0], "elements": "O O Si O O O O O O O Si O O O Si Si O O Si Si O O Si Si O O Si O Si Si O Si Si Si Si Si O Si Si O Si O Si O O O O O Si O O O O O O Si O O O O O O O Si O O Si O O O O O O Hf Hf Hf O O O Hf O O O O O Hf O O O Hf Hf Hf O O O Hf O O O O O Hf O O O O O O O Hf O O O O Hf O Hf O O Hf Hf O O O Hf O O O O O Hf O Hf Hf Hf Hf O Hf O O O Hf O Hf Mo Ag O Ag O Ag O O O Mo O O Ag O Ag Ag O", "tags": "10100010110100101111011010000011100011111111101011110000100000100001011122112221211122111112122221211212212122121111121221112222222111121112222111111111111111111", "positions_angstrom": [[8.762, 8.566, 10.086], [10.096, 2.97, 6.093], [10.276, 0.661, 10.912], [10.276, 7.886, 8.217], [8.275, 9.634, 7.573], [0.673, 5.413, 7.335], [7.817, 4.082, 10.459], [6.567, 9.819, 5.428], [1.222, 6.268, 9.769], [9.325, 1.81, 10.259], [7.968, 6.648, 6.442], [2.561, 7.722, 14.696], [10.433, 0.871, 7.638], [6.603, 4.826, 8.434], [4.714, 5.81, 12.149], [10.237, 1.318, 6.083], [4.686, 5.181, 13.633], [10.449, 3.563, 13.728], [1.27, 8.73, 14.644], [2.082, 5.401, 10.831], [8.426, 7.992, 5.586], [3.564, 1.83, 11.198], [5.415, 4.112, 14.704], [3.906, 7.888, 7.992], [3.404, 6.179, 11.306], [9.047, 0.356, 5.459], [1.273, 0.52, 8.469], [5.052, 3.951, 6.613], [8.095, 9.594, 5.96], [8.754, 8.41, 8.525], [5.544, 4.765, 11.164], [5.669, 7.987, 10.638], [3.152, 2.56, 9.803], [2.573, 0.771, 5.929], [4.541, 2.48, 7.064], [5.128, 10.182, 6.094], [6.555, 9.315, 11.05], [10.426, 4.697, 12.578], [8.154, 9.132, 11.448], [8.228, 8.127, 12.68], [6.675, 5.148, 10.018], [5.311, 7.357, 12.149], [9.07, 7.244, 13.748], [2.639, 4.06, 10.114], [0.96, 1.25, 11.847], [2.347, 10.496, 7.365], [8.153, 7.139, 15.046], [4.578, 6.407, 7.844], [9.234, 3.398, 10.035], [1.395, 5.307, 12.311], [6.666, 6.769, 10.165], [9.138, 10.368, 11.784], [7.896, 7.128, 8.011], [5.435, 1.147, 6.775], [3.135, 2.264, 6.268], [9.962, 4.317, 7.056], [10.213, 4.075, 11.102], [4.354, 2.448, 8.67], [2.32, 7.533, 7.754], [6.473, 6.124, 6.085], [8.878, 5.3, 6.332], [1.109, 0.936, 5.248], [4.505, 8.288, 9.524], [0.96, 6.769, 8.229], [9.624, 3.639, 8.502], [4.681, 8.892, 6.979], [5.628, 5.337, 7.236], [1.879, 1.859, 9.113], [3.78, 10.468, 5.17], [9.35, 5.813, 13.011], [5.188, 0.508, 16.476], [0.579, 10.268, 9.762], [5.702, 5.716, 21.82], [6.957, 2.214, 23.401], [0.039, 4.056, 18.082], [8.479, 2.066, 19.584], [8.425, 5.719, 22.006], [5.703, 2.215, 21.819], [5.665, 0.466, 23.776], [3.982, 1.738, 15.487], [5.663, 7.471, 23.776], [3.729, 9.412, 18.387], [6.502, 5.044, 19.24], [9.105, 7.471, 20.271], [0.41, 3.967, 23.768], [9.541, 7.467, 22.294], [2.354, 2.345, 13.964], [0.529, 9.152, 18.798], [1.448, 3.603, 19.456], [5.304, 0.419, 18.564], [0.463, 0.262, 17.436], [6.959, 9.213, 23.401], [0.371, 5.849, 18.917], [3.177, 2.218, 22.016], [5.705, 9.212, 21.818], [9.54, 3.967, 22.293], [0.411, 0.466, 23.768], [6.718, 9.563, 18.966], [8.427, 9.216, 22.008], [8.697, 4.785, 17.578], [1.692, 0.824, 19.05], [4.289, 7.47, 22.306], [5.558, 5.991, 16.985], [8.107, 7.465, 23.824], [2.852, 3.967, 23.828], [6.744, 1.845, 18.802], [5.664, 3.969, 23.776], [2.828, 7.477, 20.195], [8.104, 3.967, 23.82], [1.702, 9.216, 23.401], [3.157, 5.499, 18.172], [0.41, 7.467, 23.768], [4.161, 2.372, 18.252], [9.195, 3.945, 20.08], [8.333, 5.768, 19.483], [10.229, 1.376, 15.367], [2.885, 2.257, 19.787], [0.453, 5.711, 21.812], [3.09, 9.738, 11.428], [1.703, 5.715, 23.4], [6.958, 5.717, 23.401], [3.886, 4.115, 20.189], [9.855, 2.106, 18.104], [2.083, 1.604, 16.332], [9.54, 0.468, 22.295], [3.175, 9.219, 22.015], [2.851, 0.468, 23.83], [3.176, 5.718, 22.014], [0.45, 2.215, 21.814], [8.106, 0.466, 23.823], [4.291, 0.468, 22.307], [9.126, 0.314, 20.161], [7.462, 5.966, 16.466], [2.279, 9.378, 19.784], [8.704, 9.037, 19.023], [4.291, 3.969, 22.304], [4.0, 0.503, 20.239], [4.841, 4.438, 18.236], [3.935, 0.399, 13.799], [0.452, 9.212, 21.813], [8.423, 2.216, 22.007], [1.704, 2.216, 23.4], [2.849, 7.467, 23.829], [2.123, 5.621, 19.893], [0.913, 2.59, 15.042], [2.63, 5.878, 16.014], [8.018, 7.256, 18.031], [4.53, 8.669, 13.888], [4.439, 3.775, 16.023], [7.305, 0.042, 16.284], [1.51, 9.917, 13.542], [1.106, 9.447, 16.065], [0.91, 4.011, 16.223], [2.633, 0.472, 12.467], [6.883, 4.578, 15.083], [10.483, 7.906, 14.124], [3.49, 8.46, 16.548], [9.084, 10.051, 17.322], [5.705, 2.376, 11.906], [5.422, 7.652, 18.534], [5.335, 2.605, 14.1]]}, "structure_after_r2SCAN": {"cell_angstrom": [10.5, 10.5, 29.0], "elements": "O O Si O O O O O O O Si O O O Si Si O O Si Si O O Si Si O O Si O Si Si O Si Si Si Si Si O Si Si O Si O Si O O O O O Si O O O O O O Si O O O O O O O Si O O Si O O O O O O Hf Hf Hf O O O Hf O O O O O Hf O O O Hf Hf Hf O O O Hf O O O O O Hf O O O O O O O Hf O O O O Hf O Hf O O Hf Hf O O O Hf O O O O O Hf O Hf Hf Hf Hf O Hf O O O Hf O Hf Mo Ag O Ag O Ag O O O Mo O O Ag O Ag Ag O", "tags": "10100010110100101111011010000011100011111111101011110000100000100001011122112221211122111112122221211212212122121111121221112222222111121112222111111111111111111", "positions_angstrom": [[8.754, 8.58, 10.077], [10.096, 2.97, 6.093], [10.264, 0.692, 10.901], [10.276, 7.886, 8.217], [8.275, 9.634, 7.573], [0.673, 5.413, 7.335], [7.788, 4.101, 10.46], [6.567, 9.819, 5.428], [1.169, 6.278, 9.767], [9.3, 1.838, 10.256], [7.968, 6.648, 6.442], [2.572, 7.676, 14.508], [10.433, 0.871, 7.638], [6.603, 4.826, 8.434], [4.643, 5.884, 12.077], [10.237, 1.318, 6.083], [4.538, 5.227, 13.536], [10.3, 3.522, 13.55], [1.304, 8.684, 14.522], [2.055, 5.404, 10.797], [8.426, 7.992, 5.586], [3.538, 1.886, 11.191], [5.265, 4.137, 14.559], [3.906, 7.888, 7.992], [3.353, 6.248, 11.212], [9.047, 0.356, 5.459], [1.273, 0.52, 8.469], [5.052, 3.951, 6.613], [8.095, 9.594, 5.96], [8.754, 8.41, 8.525], [5.493, 4.818, 11.129], [5.659, 8.028, 10.627], [3.138, 2.58, 9.788], [2.573, 0.771, 5.929], [4.541, 2.48, 7.064], [5.128, 10.182, 6.094], [6.544, 9.36, 11.01], [10.393, 4.727, 12.487], [8.136, 9.176, 11.422], [8.205, 8.174, 12.645], [6.652, 5.178, 10.018], [5.253, 7.417, 12.122], [9.043, 7.258, 13.683], [2.634, 4.094, 10.043], [0.937, 1.294, 11.818], [2.347, 10.496, 7.365], [8.062, 7.096, 14.919], [4.578, 6.407, 7.844], [9.201, 3.419, 10.02], [1.404, 5.266, 12.293], [6.658, 6.803, 10.158], [9.116, 10.406, 11.76], [7.896, 7.128, 8.011], [5.435, 1.147, 6.775], [3.135, 2.264, 6.268], [9.962, 4.317, 7.056], [10.221, 4.159, 10.99], [4.354, 2.448, 8.67], [2.32, 7.533, 7.754], [6.473, 6.124, 6.085], [8.878, 5.3, 6.332], [1.109, 0.936, 5.248], [4.509, 8.311, 9.498], [0.96, 6.769, 8.229], [9.624, 3.639, 8.502], [4.681, 8.892, 6.979], [5.628, 5.337, 7.236], [1.875, 1.87, 9.087], [3.78, 10.468, 5.17], [9.338, 5.861, 12.889], [5.059, 0.468, 16.25], [0.564, 10.279, 9.756], [5.44, 5.711, 21.534], [6.694, 2.209, 23.116], [-0.181, 3.993, 17.823], [8.239, 2.042, 19.312], [8.163, 5.713, 21.721], [5.44, 2.209, 21.534], [5.402, 0.46, 23.491], [3.82, 1.811, 15.491], [5.401, 7.466, 23.49], [3.528, 9.374, 18.099], [6.31, 5.202, 18.853], [8.945, 7.488, 19.997], [0.148, 3.961, 23.482], [9.279, 7.461, 22.009], [2.28, 2.371, 13.862], [0.345, 9.134, 18.543], [1.256, 3.601, 19.192], [5.129, 0.289, 18.304], [0.322, 0.232, 17.165], [6.697, 9.208, 23.116], [0.084, 5.812, 18.692], [2.915, 2.212, 21.73], [5.443, 9.206, 21.532], [9.277, 3.961, 22.008], [0.148, 0.46, 23.483], [6.536, 9.477, 18.701], [8.164, 9.21, 21.722], [8.515, 4.774, 17.316], [1.491, 0.813, 18.807], [4.027, 7.464, 22.02], [5.291, 6.151, 16.686], [7.844, 7.459, 23.539], [2.589, 3.961, 23.542], [6.511, 1.79, 18.542], [5.401, 3.963, 23.491], [2.679, 7.454, 19.921], [7.842, 3.961, 23.534], [1.439, 9.21, 23.116], [2.888, 5.549, 17.883], [0.147, 7.461, 23.483], [3.918, 2.367, 17.848], [8.952, 3.914, 19.81], [8.242, 5.791, 19.21], [10.122, 1.255, 15.087], [2.713, 2.25, 19.455], [0.19, 5.705, 21.526], [3.17, 9.793, 11.341], [1.441, 5.709, 23.114], [6.696, 5.711, 23.116], [3.705, 4.111, 19.868], [9.628, 2.078, 17.838], [1.872, 1.616, 16.194], [9.278, 0.462, 22.01], [2.912, 9.214, 21.73], [2.588, 0.462, 23.545], [2.913, 5.713, 21.728], [0.187, 2.209, 21.528], [7.844, 0.46, 23.537], [4.028, 0.462, 22.021], [8.886, 0.3, 19.875], [7.234, 5.992, 16.301], [2.123, 9.368, 19.491], [8.573, 9.028, 18.721], [4.029, 3.964, 22.019], [3.805, 0.51, 19.945], [4.579, 4.529, 17.929], [3.848, 0.412, 13.764], [0.189, 9.206, 21.528], [8.161, 2.21, 21.722], [1.441, 2.211, 23.114], [2.587, 7.461, 23.543], [1.875, 5.628, 19.617], [0.764, 2.528, 14.836], [2.185, 5.711, 15.491], [7.888, 7.277, 17.773], [4.594, 8.731, 14.064], [4.268, 3.872, 15.869], [7.17, 0.031, 15.98], [1.468, 9.839, 13.363], [1.184, 9.446, 15.917], [0.725, 3.985, 16.005], [2.617, 0.461, 12.414], [6.744, 4.557, 14.929], [10.453, 7.877, 14.118], [3.775, 7.793, 16.585], [8.949, 10.001, 16.999], [5.695, 2.368, 11.87], [5.436, 7.44, 19.105], [5.157, 2.617, 14.014]]}, "run_times": ["melt and quench of 2 cells with the learned potential PET-MAD, 64 runs (161 atoms): 1,907 to 6,423 s each on 4 vCPUs (AMD EPYC, Intel Xeon).", "r²SCAN relaxation, 124 runs (161 atoms): 119 to 1,151 s each on 16 vCPUs (AMD EPYC, Intel Xeon).", "HSE06 single point, 4 runs (161 atoms): 482 to 932 s each on 16 vCPUs (AMD EPYC, Intel Xeon)."]}